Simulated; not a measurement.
{"property": "hyperfine couplings of a paramagnetic defect, as ESR and ENDOR would see them", "host": "quartz-type GeO₂", "formula": "GeO2", "defect": "an interstitial H", "symbol": "H_i", "charge": 0, "spin_S": "1/2", "method": "Every coupling is calculated by DFT, and not measured, in the plane-wave PAW program VASP 6.6.1 (a patched build), with the tensors as in Szász, Hornos, Marsman and Gali (Phys. Rev. B 88, 075202). Each is under its method's name: the screened hybrid HSE06; DD-PBE0, an unscreened hybrid with a share of 1/ε∞ = 0.339 of exact exchange (with ε∞ from r²SCAN in our DFT code); the meta-GGA r²SCAN; or the GGA PBEsol. With less exact exchange a trapped carrier tends to spread further. The cell has 126 sites, on r²SCAN's lattice from our DFT code, with the Γ point alone, a cutoff of 400 eV and the PAW files Ge_d_GW, H and O. The starting structure and the spin came from an earlier search over sites, shapes and spins, in r²SCAN and HSE06 in our DFT code. HSE06 relaxed it at that spin, aiming at forces under 0.05 eV/Å. Each method was then made self-consistent at that one structure and spin, from HSE06's orbitals. The contact term includes VASP's perturbative term for the core's polarisation at O, which VASP finds with a GGA's potential in every method. It leaves out the frozen core's polarisation at Ge. The calculation is scalar-relativistic, with no spin–orbit coupling, and so has no g shift and no orbital term. It has no vibrations either. Nuclear spins, moments and abundances are from EasySpin's table, after Stone (IAEA INDC(NDS)-0658 and 0650).", "lab_check": "For nuclei other than transition-metal guests' own, the method passed its check against 73 measured couplings of 45 centres: HSE06's median error in a coupling's size was 7%, with 65 within 30%. DD-PBE0's was 7%, r²SCAN's 10% and PBEsol's 19%. HSE06's median error in 16 measured quadrupole couplings' sizes was 8%, and 58 of 71 centres had the point group of their source's model. Signs weren't checked, and many of the measured values were read from abstracts or from others' tables. Another 8 measured centres have no finished calculation.", "known_error": "In tests in HSE06 on a few centres, the largest coupling of the atom with the most spin changed by up to 7% in a cell twice as large (5 centres, in SiC, AlN, Si₃N₄ and HfO₂), by up to 3% with a higher cutoff and finer grids (9 centres), and by under 1% when relaxed further (10). In the first two of those tests, weaker couplings changed by up to 11% and 6%. All of those were at the Γ point. For five more centres in smaller cells of InGaZnO₄, In₂O₃ and ZnO, three of them at a mean-value point, the higher cutoff and finer grids changed none by over 4%. In narrower gaps the spin reaches further, and the errors are larger: for Se⁺ in Si, in PBEsol, 512 sites on a mesh changed the nearest Si's coupling by about 20%, and a weaker one by over a factor of two. Each PAW file was tested on a few small radicals or free ions, against all-electron X2C in PySCF in the same functional, with the coupling's operator by our own code. Each isotope below has VASP's error in a for the worst test with s-like spin, and for the worst with pure p or d spin, whose a comes from polarisation alone, where there was such a test. Those errors are percentages of the all-electron HSE06 value, and a positive one lies on the side away from zero. With p or d spin, much of r²SCAN's and PBEsol's difference from HSE06 in a is this error in the core's treatment, so b and the atoms' spins compare the functionals more fairly. The field gradients weren't tested in that way. Quadrupole couplings of B, Zn, Ga, Ge and In may be somewhat off. Searching 61 defects again, with three times the random moves, found a lower state at 7 of their 183 stable charges (4%).", "definitions": "Couplings are for H = S·A·I, with the state's whole spin S, and include the sign of the isotope's magnetic moment. The isotropic part a is the contact term. The axial part b is half of the dipolar principal value of largest size, so an axial tensor has a + 2b along its axis and a − b across it. At g = 2, 28.0 MHz splits a line by 1 mT. Vzz is the electric field gradient's principal value of largest size, and η is |Vxx − Vyy|/|Vzz|. In the methods other than HSE06, b and Vzz are from the principal values whose axes lie nearest to HSE06's. An atom's spin is the net spin, in electrons, of all the space that is nearer to it than to any other atom, so a vacancy's is shared among its neighbours. The parts by angular momentum are those within its PAW sphere, which misses much of a diffuse orbital and can take in some of a neighbour's. Places are in Å from the defect's middle. They and the axes are in the Cartesian frame of the primitive cell below. A small v is a vacancy.", "notes": ["In the search this charge was never the lowest, at any Fermi level in the gap, so it would be seen only out of equilibrium, as after light or irradiation."], "structure_in_HSE06": {"in_words": "One H lies between the sites, with 1 O at 0.98 Å.", "atoms_as_element_x_y_z_spin": ["H 0.00 0.00 0.00 0.02", "O 0.12 -0.93 0.31 0.11", "O -0.08 1.87 -0.11 0.00", "Ge 0.96 -1.98 -0.85 0.01", "Ge -1.63 -1.86 1.34 0.47"]}, "spin_on_all_atoms_by_element": {"HSE06": {"Ge": 0.51, "H": 0.02, "O": 0.47}, "DD-PBE0": {"Ge": 0.52, "H": 0.02, "O": 0.46}, "r²SCAN": {"Ge": 0.5, "H": 0.02, "O": 0.48}, "PBEsol": {"Ge": 0.46, "H": 0.02, "O": 0.52}}, "isotopes": {"¹H": {"I": "1/2", "γ/2π_MHz/T": 42.577, "natural_abundance_percent": 99.9885, "tests_on_radicals": {"with s-like spin": {"all_electron_a_in_HSE06_MHz": 1440, "VASP's_error_percent": {"HSE06": 0, "r²SCAN": 1, "PBEsol": 0}}}}, "⁷³Ge": {"I": "9/2", "γ/2π_MHz/T": -1.49, "Q_barn": -0.19, "natural_abundance_percent": 7.73, "tests_on_radicals": {"with s-like spin": {"all_electron_a_in_HSE06_MHz": -209, "VASP's_error_percent": {"HSE06": -3, "r²SCAN": -4, "PBEsol": 0}}, "with pure p spin": {"all_electron_a_in_HSE06_MHz": -60.2, "VASP's_error_percent": {"HSE06": -12, "r²SCAN": -18, "PBEsol": 1}}, "VASP's_error_in_b_in_HSE06_percent": -1}}, "¹⁷O": {"I": "5/2", "γ/2π_MHz/T": -5.774, "Q_barn": -0.0256, "natural_abundance_percent": 0.038, "tests_on_radicals": {"with s-like spin": {"all_electron_a_in_HSE06_MHz": -275, "VASP's_error_percent": {"HSE06": 3, "r²SCAN": 15, "PBEsol": 6}}, "with pure p spin": {"all_electron_a_in_HSE06_MHz": -58.8, "VASP's_error_percent": {"HSE06": 5, "r²SCAN": 69, "PBEsol": 19}}, "VASP's_error_in_b_in_HSE06_percent": 2}}}, "about_the_shells": "No symmetry was imposed on the runs. The approximate point group has those of the crystal's operations that keep the nearby atoms within 0.07 Å (0.2 Å in a flexible network, if its bonds match), and the main spins and their couplings within 15%, in HSE06 or on a mesh if one was run. Spins and tensors are averaged over it, since the supercell and its k-point often have less symmetry than the defect. Where they split like nuclei by more than that, the group found is too low. A shell is the nuclei of one element that lie about as far from the defect's middle and whose principal values match within about 5% of the largest, by symmetry or by chance. Its values are their mean, and its place, neighbours and axis are those of one of them. Only the defect's own atoms, those with the most spin and the most strongly coupled are given, and none that lies nearly as close to the defect's image in the next cell. The values are for one frozen structure, whose spin can be gathered on fewer atoms than ESR finds. A real centre that hops or tunnels between like distortions shows their average, and one on another of the host's sites may differ.", "approximate_point_group": "C1", "shells": [{"nucleus": "¹H", "count": 1, "role": "the defect's own", "place_Å": "0.00 0.00 0.00", "from_the_nearest_atom_with_the_most_spin_Å": 2.82, "neighbours": "1 O at 0.98 Å", "spin_on_each_atom": {"HSE06": 0.017, "DD-PBE0": 0.016, "r²SCAN": 0.017, "PBEsol": 0.017}, "spin_in_its_sphere_in_HSE06": {"s": 0.005, "p": 0.001}, "isotropic_a_MHz": {"HSE06": 20.5, "DD-PBE0": 20.0, "r²SCAN": 21.7, "PBEsol": 19.0}, "axial_b_MHz": {"HSE06": 5.01, "DD-PBE0": 5.16, "r²SCAN": 4.92, "PBEsol": 4.38}, "principal_values_in_HSE06_MHz": [30.5, 18.6, 12.4], "axis_of_b_in_HSE06": "0.08 0.91 -0.40"}, {"nucleus": "⁷³Ge", "count": 1, "role": "the one with the most spin in HSE06", "place_Å": "-1.63 -1.86 1.34", "neighbours": "3 O at 1.78 to 1.82 Å", "spin_on_each_atom": {"HSE06": 0.47, "DD-PBE0": 0.487, "r²SCAN": 0.443, "PBEsol": 0.376}, "spin_in_its_sphere_in_HSE06": {"s": 0.225, "p": 0.135, "d": 0.005}, "isotropic_a_MHz": {"HSE06": -817, "DD-PBE0": -846, "r²SCAN": -770, "PBEsol": -667}, "axial_b_MHz": {"HSE06": -16.3, "DD-PBE0": -17.3, "r²SCAN": -15.2, "PBEsol": -12.2}, "principal_values_in_HSE06_MHz": [-850, -802, -800], "axis_of_b_in_HSE06": "0.98 -0.18 -0.10", "quadrupole_coupling_eQVzz/h_MHz": {"HSE06": 26.0, "DD-PBE0": 28.4, "r²SCAN": 24.6, "PBEsol": 19.8}, "η_in_HSE06": 0.95}, {"nucleus": "¹⁷O", "count": 1, "place_Å": "0.12 -0.93 0.31", "from_the_nearest_atom_with_the_most_spin_Å": 2.24, "neighbours": "1 H at 0.98 Å and 1 Ge at 1.78 Å", "spin_on_each_atom": {"HSE06": 0.108, "DD-PBE0": 0.109, "r²SCAN": 0.104, "PBEsol": 0.099}, "spin_in_its_sphere_in_HSE06": {"s": 0.023, "p": 0.061}, "isotropic_a_MHz": {"HSE06": -218, "DD-PBE0": -222, "r²SCAN": -219, "PBEsol": -195}, "core's_part_of_a_in_HSE06_MHz": 6.45, "axial_b_MHz": {"HSE06": -12.7, "DD-PBE0": -12.9, "r²SCAN": -12.4, "PBEsol": -11.3}, "principal_values_in_HSE06_MHz": [-244, -206, -205], "axis_of_b_in_HSE06": "0.73 0.52 -0.44", "quadrupole_coupling_eQVzz/h_MHz": {"HSE06": 7.33, "DD-PBE0": 7.33, "r²SCAN": 7.27, "PBEsol": 7.2}, "η_in_HSE06": 0.81}, {"nucleus": "¹⁷O", "count": 1, "place_Å": "-2.52 -2.38 -0.12", "from_the_nearest_atom_with_the_most_spin_Å": 1.79, "neighbours": "2 Ge at 1.73 to 1.79 Å", "spin_on_each_atom": {"HSE06": 0.053, "DD-PBE0": 0.053, "r²SCAN": 0.05, "PBEsol": 0.051}, "spin_in_its_sphere_in_HSE06": {"s": 0.013, "p": 0.029}, "isotropic_a_MHz": {"HSE06": -121, "DD-PBE0": -121, "r²SCAN": -119, "PBEsol": -117}, "core's_part_of_a_in_HSE06_MHz": 2.55, "axial_b_MHz": {"HSE06": -6.76, "DD-PBE0": -6.92, "r²SCAN": -6.35, "PBEsol": -5.84}, "principal_values_in_HSE06_MHz": [-135, -115, -114], "axis_of_b_in_HSE06": "0.60 0.30 0.74", "quadrupole_coupling_eQVzz/h_MHz": {"HSE06": -8.06, "DD-PBE0": -8.05, "r²SCAN": -7.91, "PBEsol": -8.03}, "η_in_HSE06": 0.43}, {"nucleus": "¹⁷O", "count": 1, "place_Å": "-2.10 -2.93 2.75", "from_the_nearest_atom_with_the_most_spin_Å": 1.82, "neighbours": "2 Ge at 1.74 to 1.82 Å", "spin_on_each_atom": {"HSE06": 0.166, "DD-PBE0": 0.167, "r²SCAN": 0.162, "PBEsol": 0.152}, "spin_in_its_sphere_in_HSE06": {"s": 0.009, "p": 0.137}, "isotropic_a_MHz": {"HSE06": -75.9, "DD-PBE0": -79.6, "r²SCAN": -79.7, "PBEsol": -63.6}, "core's_part_of_a_in_HSE06_MHz": 23.3, "axial_b_MHz": {"HSE06": -28.5, "DD-PBE0": -29.0, "r²SCAN": -27.8, "PBEsol": -24.6}, "principal_values_in_HSE06_MHz": [-133, -48.2, -46.6], "axis_of_b_in_HSE06": "0.68 0.35 -0.65", "quadrupole_coupling_eQVzz/h_MHz": {"HSE06": 6.25, "DD-PBE0": 6.21, "r²SCAN": 6.16, "PBEsol": 6.38}, "η_in_HSE06": 0.93}, {"nucleus": "¹⁷O", "count": 1, "place_Å": "-2.29 -0.26 1.76", "from_the_nearest_atom_with_the_most_spin_Å": 1.78, "neighbours": "2 Ge at 1.73 to 1.78 Å", "spin_on_each_atom": {"HSE06": 0.042, "DD-PBE0": 0.042, "r²SCAN": 0.04, "PBEsol": 0.043}, "spin_in_its_sphere_in_HSE06": {"s": 0.006, "p": 0.03}, "isotropic_a_MHz": {"HSE06": -57.6, "DD-PBE0": -57.4, "r²SCAN": -55.6, "PBEsol": -55.4}, "core's_part_of_a_in_HSE06_MHz": 4.18, "axial_b_MHz": {"HSE06": -6.96, "DD-PBE0": -7.01, "r²SCAN": -6.71, "PBEsol": -6.36}, "principal_values_in_HSE06_MHz": [-71.6, -50.9, -50.4], "axis_of_b_in_HSE06": "-0.65 0.75 -0.10", "quadrupole_coupling_eQVzz/h_MHz": {"HSE06": -7.47, "DD-PBE0": -7.5, "r²SCAN": -7.25, "PBEsol": -7.28}, "η_in_HSE06": 0.53}, {"nucleus": "⁷³Ge", "count": 1, "place_Å": "-4.15 -2.12 -0.64", "from_the_nearest_atom_with_the_most_spin_Å": 3.21, "neighbours": "4 O at 1.73 to 1.75 Å", "spin_on_each_atom": {"HSE06": 0.017, "DD-PBE0": 0.016, "r²SCAN": 0.018, "PBEsol": 0.019}, "spin_in_its_sphere_in_HSE06": {"s": 0.011, "p": 0.008, "d": 0.001}, "isotropic_a_MHz": {"HSE06": -39.8, "DD-PBE0": -36.1, "r²SCAN": -45.7, "PBEsol": -49.2}, "axial_b_MHz": {"HSE06": -1.05, "DD-PBE0": -1.08, "r²SCAN": -0.97, "PBEsol": -0.85}, "principal_values_in_HSE06_MHz": [-41.9, -38.7, -38.7], "axis_of_b_in_HSE06": "0.96 -0.25 0.15", "quadrupole_coupling_eQVzz/h_MHz": {"HSE06": 14.5, "DD-PBE0": 15.2, "r²SCAN": 12.9, "PBEsol": 11.2}, "η_in_HSE06": 0.54}, {"nucleus": "¹⁷O", "count": 1, "place_Å": "0.11 -4.47 1.81", "from_the_nearest_atom_with_the_most_spin_Å": 3.17, "neighbours": "2 Ge at 1.74 to 1.76 Å", "spin_on_each_atom": {"HSE06": 0.022, "DD-PBE0": 0.023, "r²SCAN": 0.021, "PBEsol": 0.02}, "spin_in_its_sphere_in_HSE06": {"s": 0.002, "p": 0.003}, "isotropic_a_MHz": {"HSE06": -20.5, "DD-PBE0": -19.4, "r²SCAN": -23.7, "PBEsol": -25.2}, "core's_part_of_a_in_HSE06_MHz": 0.04, "axial_b_MHz": {"HSE06": -1.04, "DD-PBE0": -1.14, "r²SCAN": -1.07, "PBEsol": -0.67}, "principal_values_in_HSE06_MHz": [-22.5, -19.6, -19.3], "axis_of_b_in_HSE06": "-0.35 0.83 -0.43", "quadrupole_coupling_eQVzz/h_MHz": {"HSE06": -7.74, "DD-PBE0": -7.77, "r²SCAN": -7.47, "PBEsol": -7.48}, "η_in_HSE06": 0.58}], "agreement_between_methods": {"about": "Each is against HSE06. The overlap is 1 − Σ|s − s′|/Σ(|s| + |s′|) over all atoms, and is 1 where their spins are the same. The counts and the mean are over the shells above that have a principal value of 5 MHz or more in HSE06, and the mean is of the changes' sizes, in the principal value whose axis lies nearest to that of HSE06's largest.", "DD-PBE0": {"overlap_of_the_atoms'_spins": 0.98, "shells_with_the_same_sign_of_a": "8 of 8", "same_strongest_shell": true, "mean_change_in_the_largest_principal_value_percent": 3}, "r²SCAN": {"overlap_of_the_atoms'_spins": 0.96, "shells_with_the_same_sign_of_a": "8 of 8", "same_strongest_shell": true, "mean_change_in_the_largest_principal_value_percent": 6}, "PBEsol": {"overlap_of_the_atoms'_spins": 0.88, "shells_with_the_same_sign_of_a": "8 of 8", "same_strongest_shell": true, "mean_change_in_the_largest_principal_value_percent": 13}}, "host_crystal": {"space_group": "P3_121", "primitive_cell_Å": ["4.9873 0.0000 0.0000", "-2.4936 4.3191 0.0000", "0.0000 0.0000 5.6746"], "supercell_matrix": [[0, 1, -2], [2, -1, 0], [-3, -2, 0]], "nearest_image_Å": 12.4}, "run_times": ["a rough start in PBEsol or PBEsol+U, an HSE06 relaxation, and the couplings in HSE06 and then in the three other methods, in VASP (127 atoms): 6,698 s on 16 vCPUs (AMD EPYC)."]}